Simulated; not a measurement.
{"formula": "LaYAl6", "space_group": "R3m", "property": "electric field gradients and quadrupole couplings", "method": {"name": "r²SCAN", "program": "dft", "known_error": "In our tests on 74 crystals, 83 quadrupole couplings of various elements lay typically 10% from the measured ones, and within 25% four times in five, though small ones can be far off."}, "notes": ["The gradients are for atoms at rest. Vzz is the tensor's principal value of largest size. A coupling is the size of eQVzz/h, for the isotope's tabulated quadrupole moment Q (Stone, IAEA, INDC(NDS)-0833, 2021). A site's number counts its element's sites in the structure's order."], "caution": "Some of these results are doubtful; see the notes after them.", "structure": {"cell": {"a": 6.425, "c": 41.934}, "sites": [["La", "3a", 0, 0, 0], ["La", "3a", 0, 0, 0.1083], ["La", "3a", 0, 0, 0.5007], ["Y", "3a", 0, 0, 0.3922], ["Y", "3a", 0, 0, 0.6081], ["Y", "3a", 0, 0, 0.8936], ["Al", "9b", 0.1379, 0.8621, 0.7213], ["Al", "9b", 0.1391, 0.8609, 0.2224], ["Al", "9b", 0.1582, 0.8418, 0.8344], ["Al", "9b", 0.1639, 0.8361, 0.3331], ["Al", "9b", 0.1937, 0.8063, 0.4447], ["Al", "9b", 0.1942, 0.8058, 0.9449]], "relaxed_in": "r²SCAN", "starting_structure": "a guess, made by putting other elements into another crystal's structure, and relaxing or resizing it with learned potentials"}, "values": {"sites": {"La1": {"Vzz_1e21_V_per_m2": 2.97, "asymmetry": 0.0, "isotope": "139La", "quadrupole_coupling_size_MHz": 14.8, "highest_NQR_line_MHz": 3.17}, "La2": {"Vzz_1e21_V_per_m2": 0.77, "asymmetry": 0.0, "isotope": "139La", "quadrupole_coupling_size_MHz": 3.83, "highest_NQR_line_MHz": 0.821}, "La3": {"Vzz_1e21_V_per_m2": 3.94, "asymmetry": 0.0, "isotope": "139La", "quadrupole_coupling_size_MHz": 19.6, "highest_NQR_line_MHz": 4.21}, "Y1": {"Vzz_1e21_V_per_m2": -1.1, "asymmetry": 0.0}, "Y2": {"Vzz_1e21_V_per_m2": -1.39, "asymmetry": 0.0}, "Y3": {"Vzz_1e21_V_per_m2": -1.91, "asymmetry": 0.0}, "Al1": {"Vzz_1e21_V_per_m2": 1.03, "asymmetry": 0.97, "isotope": "27Al", "quadrupole_coupling_size_MHz": 3.65, "highest_NQR_line_MHz": 0.971}, "Al2": {"Vzz_1e21_V_per_m2": 0.88, "asymmetry": 0.91, "Vzz_axis": "at 83° to its shortest bond (to Al)", "isotope": "27Al", "quadrupole_coupling_size_MHz": 3.11, "highest_NQR_line_MHz": 0.834}, "Al3": {"Vzz_1e21_V_per_m2": 1.8, "asymmetry": 0.39, "Vzz_axis": "at 50° to its shortest bond (to Al)", "isotope": "27Al", "quadrupole_coupling_size_MHz": 6.39, "highest_NQR_line_MHz": 1.86}, "Al4": {"Vzz_1e21_V_per_m2": 1.86, "asymmetry": 0.5, "Vzz_axis": "at 51° to its shortest bond (to Al)", "isotope": "27Al", "quadrupole_coupling_size_MHz": 6.58, "highest_NQR_line_MHz": 1.89}, "Al5": {"Vzz_1e21_V_per_m2": 0.91, "asymmetry": 0.46, "Vzz_axis": "at 84° to its shortest bond (to Al)", "isotope": "27Al", "quadrupole_coupling_size_MHz": 3.21, "highest_NQR_line_MHz": 0.928}, "Al6": {"Vzz_1e21_V_per_m2": -0.72, "asymmetry": 0.94, "Vzz_axis": "at 32° to its shortest bond (to Al)", "isotope": "27Al", "quadrupole_coupling_size_MHz": 2.54, "highest_NQR_line_MHz": 0.679}}}, "ground_state": {"method": "r²SCAN", "program": "dft", "energy_above_hull_meV_per_atom": 45, "magnetic_order": "none"}, "notes_on_the_results": {"notes": ["By Löwdin's projections, Al1's p orbital along the axis of Vzz holds 0.66 electrons, and the two across it 0.73 each on average; Al3's p orbital along the axis of Vzz holds 0.60 electrons, and the two across it 0.72 each on average; Al4's p orbital along the axis of Vzz holds 0.61 electrons, and the two across it 0.73 each on average. These counts move charge from anions to cations, so they compare only between sites with like neighbours, and to about 0.03 electron. In our tests an imbalance of under 0.2 electron followed the gradient poorly.", "At La1, La2, La3, Y1, Y2 and Y3, a coarser mesh of k-points may change the gradient by up to a quarter, or by 0.04 × 10²¹ V/m² where it is small.", "Where the asymmetry is near 1, Vzz's sign and axis say little.", "The remaining notes are on the crystal's structure and ground state.", "Another structure of this formula, one built by analogy with a form of PrYAl₆, in space group P-6m2, lies 30 meV per atom below the crystal."]}, "run_times": {"this_property": ["r²SCAN single point with electric field gradients, 2 runs (24 atoms): 18 s (400 k-points) and 20 s (242 k-points) on 16 vCPUs (AMD EPYC).", "r²SCAN single point (24 atoms, 242 k-points): 22 s on 16 vCPUs (AMD EPYC).", "Together these used 16 vCPU-minutes."]}}